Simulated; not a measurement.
{"series": "Guests making the same hops into vacancies of amorphous Ta₄N, in which only the guest changes", "guest": "Li", "host": "amorphous Ta₄N", "what": "One Li atom on a site of Ta, hopping into a vacancy of that site's element beside it. A real glass needn't diffuse by vacancies, which can close up, above all when it's warm.", "method": "Plane-wave PAW DFT in our DFT code, in neutral cells at the host's own lattice, with a Gaussian smearing of 0.1 eV and no vibrational terms. r²SCAN relaxed the atoms to about 0.025 eV/Å, and ran climbing-image elastic bands to 0.06, at the one k-point (¼, ¼, ¼) and without the program's default test that a top has only one unstable direction. Its energies are single points with a search for lower electronic states, on a shifted 2×2×2 mesh, with a smooth cutoff centred on 510 eV, and are extrapolated to no smearing. PBEsol and RPBE have the same structures, scaled to the host's volume in that functional, with no relaxation or search of their own, so a very low barrier can come out negative. They start from r²SCAN's state, or for a foreign guest from V to Ni afresh, with a moment on it.", "search": "The learned potential PET-MAD-S 1.6 tried 24 random vacancies, each with up to three of its nearest like atoms. 21 stayed open at both ends of a hop with a barrier, and each took its easiest such hop. r²SCAN ran 12 of them for the host's own atom, and these are among those that it confirmed. So they aren't a fair sample of all its sites, and probably favour that atom over a guest. A guest starts from that atom's band. The potential also relaxed three bowed paths for it, and r²SCAN ran the lowest that went another way, if that was about as low. Other neighbours' hops, and the vacancy's way back round the guest, weren't tried.", "definitions": "The substitution energy is that of exchanging a host atom for the guest, with both elements as reservoirs. It and the binding count from any lower state to which the host relaxed once its atom was put back (host_settled_by_eV). A vacancy's formation energy is against its own element too. The binding is positive where the guest makes the vacancy cheaper to form. The barrier is the path's top over its start. The activation over the host's own atom is the guest's barrier, less that atom's on the same hop and less the binding. An element's reference is its crystal, relaxed in each functional: body-centred cubic Li; body-centred cubic Ta. A rate is (kT/h) exp(−barrier/kT), with that prefactor assumed, for a guest that is already at the start. It ignores the hop back, and so is no rate of diffusion. Neighbours lie within 0.45 Å of the sum of the two covalent radii. Charges and volumes are Bader's, and are null where the program warned of unstable basins at or beside the guest, and for Be, whose charges proved erratic. Moments are Hirshfeld's, and in a host that is otherwise no magnet a small one on the cell alone may be an artefact. atoms_near lists those within 3.6 Å of the guest, by their x, y and z from it in Å. band is at the one k-point, and gives each image's distance of the guest from its start in Å, and its energy in eV. Of the other bands, an unfinished one was usually stopped as too high, so its top is no saddle, and one to no well ends under 0.05 eV below its top. band's_warnings are the program's own codes. estimated_change_at_a_relaxed_volume_eV comes from the pressures and the bulk modulus, and isn't included in any value.", "lab_check": "This sort of host hasn't been checked. In metallic glasses, changes between guests in the main method's mean activation over the host's own atom missed those in measured activation energies of diffusion by 105% of their size.", "known_errors": "Sites differ, and one guest's barriers in one host scatter by a median 60% of their mean. A missed path leaves a barrier too high. Twice as many bowed paths from another seed moved 48 barriers by a mean of 0.000 eV (0.0% of their mean size). Going from the one k-point to the mesh moved 1309 barriers of voids and vacancies by a mean of 0.05 eV (5% of their mean size), and a 3×3×3 mesh then moved 16 voids' barriers by a mean of 0.02 eV (1% of their mean size). VASP's r²SCAN, on the same structures, differed from 23 barriers by a mean of 0.005 eV (0.5% of their mean size). The test of a top's order left 13 voids' barriers unchanged, 12 of them in metallic glasses. Three more, in trial cells of nitrides, gave no comparison, as the repeat found a lower start. No larger cell was tried.", "the_host": {"cells": "3 periodic cells with no surface, chosen from four or five for a low energy and no strong Bragg peak, though so small a cell can be partly ordered or demixed. Learned potentials quenched them from the melt (NEP89, under 1 GPa, at about 200 K/ps; PET-MAD-S 1.6 at about 300 K/ps), with springs to keep hot anions from pairing. The learned PET-MAD-S 1.6 annealed each briefly and kept whichever of 650 or more local disturbances, swaps of unlike atoms among them, lowered it, and r²SCAN relaxed it to about zero stress. Such a glass can still settle further, and a deposited film can be more porous, less pure or crystalline.", "atoms_in_a_cell": {"N": 20, "Ta": 80}, "in_r²SCAN_without_spin": {"density_g_cm3": 15.5, "one_cell's_rough_bulk_modulus_GPa": 220, "states_at_the_Fermi_level_per_eV_and_atom": 0.56, "mean_Bader_charges_e": {"N": -1.79, "Ta": 0.45}}}, "over_the_hops": {"on_Ta_sites": {"substitution_energy_eV": {"count": 4, "mean": {"r²SCAN": 0.85, "PBEsol": 0.86, "RPBE": 0.75}, "r²SCAN's_range": [0.02, 1.51], "r²SCAN's_standard_error": 0.32, "methods'_agreement_beyond_0.05_eV": {"on_each_member's_sign": {"agree": 3, "disagree": 0, "too_close_to_tell": 1}, "on_each_pair's_order": {"agree": 6, "disagree": 0}}}, "binding_to_the_vacancy_eV": {"count": 2, "mean": {"r²SCAN": -0.22, "PBEsol": -0.23, "RPBE": -0.18}, "r²SCAN's_range": [-0.35, -0.09], "r²SCAN's_standard_error": 0.13, "methods'_agreement_beyond_0.05_eV": {"on_each_member's_sign": {"agree": 1, "disagree": 0, "too_close_to_tell": 1}, "on_each_pair's_order": {"agree": 1, "disagree": 0}}}, "barrier_eV": {"count": 2, "mean": {"r²SCAN": 0.25, "PBEsol": 0.28, "RPBE": 0.24}, "r²SCAN's_range": [0.06, 0.45], "r²SCAN's_standard_error": 0.19, "methods'_agreement_beyond_0.05_eV": {"on_each_member's_sign": {"agree": 2, "disagree": 0}, "on_each_pair's_order": {"agree": 1, "disagree": 0}}}, "activation_over_the_host's_own_atom_eV": {"count": 1, "mean": {"r²SCAN": -1.15, "PBEsol": -1.03, "RPBE": -1.09}, "methods'_agreement_beyond_0.05_eV": {"on_each_member's_sign": {"agree": 1, "disagree": 0}}}}}, "hops": [{"hop": 1, "cell": 1, "between_sites_of": "Ta", "barrier_eV": {"r²SCAN": 0.06, "PBEsol": 0.08, "RPBE": 0.09}, "end_over_start_eV": {"r²SCAN": -0.22, "PBEsol": -0.24, "RPBE": -0.17}, "substitution_energy_eV": {"r²SCAN": 1.51, "PBEsol": 1.47, "RPBE": 1.3}, "binding_to_the_vacancy_eV": {"r²SCAN": -0.35, "PBEsol": -0.36, "RPBE": -0.32}, "activation_over_the_host's_own_atom_eV": {"r²SCAN": -1.15, "PBEsol": -1.03, "RPBE": -1.09}, "barrier_of_the_host's_own_atom_eV": {"r²SCAN": 1.56, "PBEsol": 1.47, "RPBE": 1.51}, "vacancy's_formation_energy_with_no_guest_eV": {"r²SCAN": 3.41, "PBEsol": 3.53, "RPBE": 2.99}, "log10_of_the_hop's_rate_per_s": {"100 °C": {"r²SCAN": 12.0, "PBEsol": 11.7, "RPBE": 11.6, "spread": 0.4}, "400 °C": {"r²SCAN": 12.7, "PBEsol": 12.5, "RPBE": 12.4, "spread": 0.3}}, "in_r²SCAN": {"with_no_vacancy": {"distance_from_the_site_Å": 0.1, "neighbours": {"N": {"count": 2, "shortest_Å": 2.13, "mean_Å": 2.27}, "Ta": {"count": 11, "shortest_Å": 2.78, "mean_Å": 3.05}}, "charge_e": 0.85, "volume_Å³": 3.2, "moment_μB": 0.0}, "at_the_start": {"neighbours": {"N": {"count": 2, "shortest_Å": 2.03, "mean_Å": 2.08}, "Ta": {"count": 9, "shortest_Å": 2.78, "mean_Å": 3.09}}, "charge_e": 0.87, "volume_Å³": 3.4, "moment_μB": 0.0, "atoms_near": "N -1.81 0.89 -0.23; N -0.22 -0.97 -1.89; Ta -2.22 -0.71 -1.52; Ta 1.41 2.29 1.20; Ta 2.02 -2.13 0.79; Ta 2.96 0.60 -0.47; Ta -1.32 2.67 0.80; Ta 1.82 -1.26 -2.24; Ta -2.82 0.20 1.44; N 2.01 0.89 -2.35; Ta -0.28 -2.97 -1.29; Ta -0.38 1.21 3.08"}, "at_the_top": {"neighbours": {"N": {"count": 2, "shortest_Å": 1.97, "mean_Å": 1.99}, "Ta": {"count": 6, "shortest_Å": 2.76, "mean_Å": 2.98}}, "charge_e": 0.87, "volume_Å³": 3.4, "moment_μB": 0.0, "atoms_near": "N -1.89 0.50 0.25; N -0.30 -1.38 -1.43; N 1.91 0.48 -1.86; Ta -2.31 -1.11 -1.03; Ta 1.33 1.89 1.69; Ta 2.89 0.20 0.01; Ta -1.42 2.28 1.31; Ta 1.75 -1.68 -1.77; Ta 1.91 -2.50 1.28; Ta -0.36 -3.36 -0.81; Ta -2.90 -0.20 1.92"}, "moving_most_across_the_top": "the guest", "at_the_end": {"neighbours": {"N": {"count": 3, "shortest_Å": 2.16, "mean_Å": 2.18}, "Ta": {"count": 10, "shortest_Å": 2.87, "mean_Å": 3.18}}, "charge_e": 0.88, "volume_Å³": 3.4, "moment_μB": 0.0}, "jump_Å": 1.89, "neighbours_left_behind": 4, "other_atoms_that_moved_over_1_Å": [], "band": [[0.0, 0.0], [0.3, 0.03], [0.6, 0.05], [0.9, 0.02], [1.3, -0.08], [1.6, -0.19], [1.9, -0.23]], "moved_with_spin": false, "rise_in_the_cell's_pressure_from_start_to_top_GPa": 0.01, "estimated_change_at_a_relaxed_volume_eV": {"barrier": 0.0}}}, {"hop": 2, "cell": 1, "between_sites_of": "Ta", "no_barrier": "From both sites the guest relaxed to within 1 Å of one place, so it makes no hop between them.", "substitution_energy_eV": {"r²SCAN": 0.77, "PBEsol": 0.8, "RPBE": 0.7}, "binding_to_the_vacancy_eV": {"r²SCAN": -0.09, "PBEsol": -0.1, "RPBE": -0.03}, "barrier_of_the_host's_own_atom_eV": {"r²SCAN": 0.37, "PBEsol": 0.37, "RPBE": 0.33}, "vacancy's_formation_energy_with_no_guest_eV": {"r²SCAN": 1.6, "PBEsol": 1.64, "RPBE": 1.47}, "in_r²SCAN": {"with_no_vacancy": {"distance_from_the_site_Å": 0.2, "neighbours": {"N": {"count": 2, "shortest_Å": 2.06, "mean_Å": 2.07}, "Ta": {"count": 11, "shortest_Å": 2.66, "mean_Å": 2.96}}, "charge_e": 0.83, "volume_Å³": 2.9, "moment_μB": 0.0}, "at_the_start": {"neighbours": {"N": {"count": 1, "shortest_Å": 2.16, "mean_Å": 2.16}, "Ta": {"count": 10, "shortest_Å": 2.92, "mean_Å": 3.13}}, "charge_e": 0.87, "volume_Å³": 3.6, "moment_μB": 0.0, "atoms_near": "N -2.04 0.14 -0.69; N 0.28 2.13 -1.21; Ta -2.26 -1.84 -0.21; Ta 0.64 2.72 0.93; Ta 2.47 -1.63 -0.44; Ta -1.79 2.19 -1.04; Ta 2.20 1.47 -1.59; Ta 2.69 0.69 1.36; Ta -1.61 -0.51 -2.69; Ta -0.17 -2.59 -1.95; Ta 0.59 0.99 3.23; Ta -0.43 -3.08 1.44; Ta -3.25 0.61 1.01"}}}, {"hop": 3, "cell": 2, "between_sites_of": "Ta", "no_binding": "Beside the vacancy the guest led to an arrangement that is lower for the host's own atom too, and that gain would count as binding.", "barrier_eV": {"r²SCAN": 0.45, "PBEsol": 0.47, "RPBE": 0.4}, "end_over_start_eV": {"r²SCAN": -0.86, "PBEsol": -0.79, "RPBE": -0.77}, "substitution_energy_eV": {"r²SCAN": 1.11, "PBEsol": 1.15, "RPBE": 0.96}, "barrier_of_the_host's_own_atom_eV": {"r²SCAN": 0.56, "PBEsol": 0.56, "RPBE": 0.53}, "vacancy's_formation_energy_with_no_guest_eV": {"PBEsol": 4.45, "RPBE": 4.03}, "log10_of_the_hop's_rate_per_s": {"100 °C": {"r²SCAN": 6.9, "PBEsol": 6.6, "RPBE": 7.5, "spread": 0.9}, "400 °C": {"r²SCAN": 9.8, "PBEsol": 9.6, "RPBE": 10.2, "spread": 0.6}}, "in_r²SCAN": {"with_no_vacancy": {"distance_from_the_site_Å": 0.2, "neighbours": {"N": {"count": 1, "shortest_Å": 2.05, "mean_Å": 2.05}, "Ta": {"count": 9, "shortest_Å": 2.75, "mean_Å": 2.94}}, "charge_e": 0.84, "volume_Å³": 3.2, "moment_μB": 0.0}, "at_the_start": {"neighbours": {"N": {"count": 1, "shortest_Å": 1.98, "mean_Å": 1.98}, "Ta": {"count": 9, "shortest_Å": 2.72, "mean_Å": 2.98}}, "charge_e": 0.83, "volume_Å³": 3.2, "moment_μB": 0.0, "atoms_near": "N 1.78 -0.19 0.86; N -0.30 2.28 0.91; Ta -1.29 0.98 2.18; Ta 0.72 -1.08 2.41; Ta 0.56 1.49 -2.27; Ta 2.65 -0.14 -1.00; Ta -1.90 -0.02 -2.13; Ta -1.69 2.52 -0.62; Ta -2.18 -1.62 1.61; Ta -0.23 -3.32 0.08; Ta 2.29 1.59 1.83"}, "at_the_top": {"neighbours": {"Ta": {"count": 6, "shortest_Å": 2.66, "mean_Å": 2.91}}, "charge_e": 0.85, "volume_Å³": 3.7, "moment_μB": 0.0, "atoms_near": "N 1.72 0.92 1.71; Ta -0.40 -2.35 1.19; Ta -2.09 1.21 -1.24; N 0.81 -2.43 -0.96; Ta 2.63 1.01 -0.09; Ta 0.40 2.65 -1.26; Ta 2.52 -1.85 0.04; Ta 0.62 -0.02 3.13; Ta -2.30 -0.54 2.55; Ta -2.91 -1.94 -0.11"}, "moving_most_across_the_top": "the guest", "at_the_end": {"neighbours": {"N": {"count": 2, "shortest_Å": 2.03, "mean_Å": 2.07}, "Ta": {"count": 12, "shortest_Å": 2.92, "mean_Å": 3.09}}, "charge_e": 0.85, "volume_Å³": 3.2, "moment_μB": 0.0}, "jump_Å": 3.26, "neighbours_left_behind": 6, "other_atoms_that_moved_over_1_Å": [], "band": [[0.0, 0.0], [0.4, 0.06], [0.9, 0.27], [1.5, 0.47], [2.0, 0.24], [2.5, -0.24], [3.0, -0.73], [3.3, -0.87]], "moved_with_spin": false, "rise_in_the_cell's_pressure_from_start_to_top_GPa": 0.21, "estimated_change_at_a_relaxed_volume_eV": {"barrier": 0.0}}}, {"hop": 4, "cell": 3, "between_sites_of": "Ta", "no_barrier": "The guest hardly rests at its start, as its path rises by under 0.05 eV, on the band or in the single points.", "no_binding": "The pair falls from its start with hardly any barrier, so that is no resting place.", "substitution_energy_eV": {"r²SCAN": 0.02, "PBEsol": 0.01, "RPBE": 0.02}, "barrier_of_the_host's_own_atom_eV": {"r²SCAN": 0.63, "PBEsol": 0.56, "RPBE": 0.64}, "vacancy's_formation_energy_with_no_guest_eV": {"r²SCAN": 2.87, "PBEsol": 2.98, "RPBE": 2.57}, "in_r²SCAN": {"with_no_vacancy": {"distance_from_the_site_Å": 0.1, "neighbours": {"N": {"count": 2, "shortest_Å": 1.91, "mean_Å": 1.92}, "Ta": {"count": 9, "shortest_Å": 2.54, "mean_Å": 2.77}}, "charge_e": 0.81, "volume_Å³": 2.6, "moment_μB": 0.0}, "at_the_start": {"neighbours": {"N": {"count": 2, "shortest_Å": 1.9, "mean_Å": 1.9}, "Ta": {"count": 8, "shortest_Å": 2.55, "mean_Å": 2.81}}, "charge_e": 0.82, "volume_Å³": 2.8, "moment_μB": 0.0, "atoms_near": "N -1.10 -1.23 0.94; N 1.49 0.82 -0.86; Ta 1.28 -0.90 -2.02; Ta 1.15 2.19 0.64; Ta -0.95 0.29 2.49; Ta -1.27 -2.14 -1.03; Ta -2.73 0.03 0.17; Ta -1.53 0.63 -2.32; Ta 0.57 -2.78 1.45; Ta -1.64 2.78 -0.21; Ta 0.84 2.41 -2.44; N -2.73 1.27 1.89"}}}], "run_times": ["r²SCAN relaxations and elastic bands in our DFT code, for a hop into a vacancy, 7 runs (99 atoms): 20 to 53 s each on one H100.", "searches for lower electronic states, and single points in r²SCAN, PBEsol and RPBE, in our DFT code, 6 runs (99 to 100 atoms): 51 to 147 s each on one H200.", "a search for paths on the learned potential PET-MAD-S 1.6, 4 runs (99 atoms): 24 to 405 s each on 4 vCPUs (Intel Xeon).", "searches for lower electronic states, and single points in r²SCAN, PBEsol and RPBE, in our DFT code, 9 runs (99 to 100 atoms): 54 to 189 s each on one H100.", "r²SCAN relaxations in our DFT code, of a guest on the host's site, 4 runs (100 atoms): 228 to 440 s each on 8 vCPUs (Intel Xeon).", "r²SCAN relaxations and elastic bands in our DFT code, for a hop into a vacancy (99 atoms): 36 s on one H200.", "r²SCAN relaxation of an element's crystal in our DFT code, 2 runs (1 atoms): 8 to 11 s each on 8 vCPUs (AMD EPYC).", "PBEsol relaxation of an element's crystal in our DFT code, 2 runs (1 atoms): 7 to 8 s each on 8 vCPUs (AMD EPYC).", "RPBE relaxation of an element's crystal in our DFT code, 2 runs (1 atoms): 6 to 9 s each on 8 vCPUs (AMD EPYC)."]}